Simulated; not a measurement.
{"formula": "Pd6CuAs", "space_group": "I4/mmm", "property": "plasma frequency and Fermi velocity", "method": {"name": "r²SCAN", "program": "The DFT code and BoltzTraP2 26.3.1", "known_error": "In our tests on 28 metals, its plasma frequencies missed the measured ones by 13% in the median and were mostly too high, most of all in the magnets Fe and FeSn, at 1.7 and 2.6 times the measured."}, "notes": ["BoltzTraP2 interpolated the bands from 8846 irreducible k-points. The sums over the Fermi surface are at 300 K, without spin–orbit coupling. The plasma frequency is Drude's, unscreened. All electrons are taken to have one mean free path λ, which isn't calculated. Correlations that make electrons heavier are left out."], "caution": "Some of these results are doubtful; see the notes after them.", "structure": {"cell": {"a": 4.098, "c": 13.81}, "sites": [["Pd", "4e", 0, 0, 0.2513], ["Pd", "8g", 0, 0.5, 0.1128], ["Cu", "2a", 0, 0, 0], ["As", "2b", 0, 0, 0.5]], "relaxed_in": "r²SCAN", "starting_structure": "a calculated one from the Alexandria database"}, "values": {"plasma_frequency_eV": 4.1, "rms_fermi_velocity_1e5_m_per_s": 4.14, "resistivity_times_mean_free_path_1e-16_ohm_m2": 13.6, "lowest_plasma_frequency_eV": 3.87, "highest_plasma_frequency_eV": 4.21, "resistivity_times_mean_free_path_along_best_axis_1e-16_ohm_m2": 12.1, "resistivity_times_mean_free_path_along_worst_axis_1e-16_ohm_m2": 18.0}, "ground_state": {"method": "r²SCAN", "program": "dft", "energy_above_hull_meV_per_atom": 57, "magnetic_order": "none"}, "notes_on_the_results": {"notes": ["The plasma frequency is 4.21 eV in the ab plane and 3.87 along c, with a root mean square of 4.10. On their own k-mesh, these sums have 0.54 states per eV and atom at the Fermi level.", "The resistivity times λ is 12.1 × 10⁻¹⁶ Ω m² in the ab plane and 18.0 along c, with a harmonic mean of 13.6.", "These figures aren't quite converged: between the two densest k-meshes that were used, the lowest, the middle and the highest plasma frequency differ by 0.17, 0.19 and 0.19 eV, and their root mean square by 4%."]}, "run_times": {"this_property": ["r²SCAN single point with band energies, 2 runs (8 atoms, 400 k-points): 19 s (bands at 87 k-points) and 23 s (bands at 161 k-points) on 4 vCPUs (AMD EPYC).", "r²SCAN single point with band energies, 18 runs (8 atoms, 400 k-points): from 12 s (bands at 320 k-points) to 21 s (bands at 1,106 k-points) on 16 vCPUs (AMD EPYC), summing to 5.0 min.", "BoltzTraP2, band interpolation and Boltzmann transport, 5 runs (8 atoms): from 10 s (7 bands, 161 irreducible k-points) to 96 s (7 bands, 3,159 irreducible k-points) on 4 vCPUs (AMD EPYC), summing to 2.5 min.", "BoltzTraP2, band interpolation and Boltzmann transport (8 atoms, 7 bands, 8,846 irreducible k-points): 9.3 min on 32 vCPUs (AMD EPYC).", "Together these used 6.5 vCPU-hours."]}}